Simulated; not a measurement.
{"material": "amorphous SiO₂/largely crystalline HfO₂ with an oxide layer of 75% Mg and 25% W", "family": "dipole layers between amorphous silica and largely crystalline hafnia", "design": {"dopant": "Mg", "codopant": "W", "share": 25}, "added_cations_1e14_per_cm2": {"Mg": 5.44, "W": 1.81}, "method": "Learned potentials made this structure. NEP89 quenched the two films, and PET-MAD relaxed them, and then, with every mass set to 25 u, melted the middle of the stack at 5000 K, held it at 3200 K for 4.5 ps, cooled it to 1400 K in 9 ps and then to 100 K, and relaxed it. r²SCAN at 500 eV (PAW, Γ point, dipole correction) then relaxed it for up to 12 steps, towards 0.12 eV/Å. Atoms tagged 0 stayed where the potentials put them, and those tagged 2 moved as one body. The undoped stacks' and crystalline oxides' values were calculated beforehand in the DFT code, with the same PAW files. A threshold shift is the vacuum step of a blank, which is the same stack with a layer of HfO₂, less this stack's.", "check_against_measurements": "This method missed its check: for six elements, differences between mean shifts were 0.32 V off, where 0.25 was allowed and predicting no change gives 0.44. That supports a large change's direction, and not its size. The other quantities are unchecked. No measured shift was compared for W.", "limits": "There is no silicon channel, gate metal or fixed charge, and the layer was put at the interface by hand. The potentials have no explicit long-range electrostatics. PET-MAD's energies favour large dipoles more than r²SCAN's do, so it probably exaggerates differences between layers. The slab's free faces can set its gap. The melt's height is fixed by an assumed volume for each oxide, which the added thickness mostly repeats.", "note": "This is one small glass. Its step scatters from glass to glass by 0.6 to 1.2 V, depending on the layer, so only the mean of many is a prediction. A state's shares are as the DFT code divides it among the atoms, and another division would give other shares.", "zero_of_the_shifts": "The blank only adds HfO₂ to HfO₂, which should shift nothing, yet its vacuum step lies 0.26 ± 0.05 V from that of the stack with no layer, for an unknown cause. So the zero of these shifts is unsure by about that much, and those from the blank were mostly more negative than the measured ones. This layer's mean shift is negative from the blank and positive from the stack with no layer, so the calculation doesn't show which way it moves a threshold.", "threshold_shift_of_all_cells_V": {"mean": -0.252, "standard_error": 0.067, "cells": 127, "mean_from_the_stack_with_no_layer": 0.016}, "r2SCAN": {"vacuum_step_hafnia_less_silica_eV": -1.313, "slab_gap_eV": 3.552, "highest_filled_state_shares": {"O": 0.95, "Si": 0.0, "Hf": 0.03, "Mg": 0.02, "W": 0.0}, "lowest_empty_state_shares": {"O": 0.4, "Si": 0.0, "Hf": 0.07, "Mg": 0.02, "W": 0.51}, "threshold_shift_V": -0.347, "largest_force_left_eV_per_angstrom": 0.096, "dopants": {"Mg": {"effective_coordination_number": 4.43, "oxygen_bond_angstrom": 2.027, "share_of_its_oxygens_on_Si": 0.24, "share_of_its_oxygens_on_Hf": 0.64}, "W": {"effective_coordination_number": 3.96, "oxygen_bond_angstrom": 1.776, "share_of_its_oxygens_on_Si": 0.0, "share_of_its_oxygens_on_Hf": 0.5}}, "Si_O_Si_bridges": 45, "oxygens_on_one_Si": 6, "O_O_bonds": 0}, "structure_from_the_learned_potentials": {"cell_angstrom": [10.5, 10.5, 29.0], "elements": "O O O O O O Si O O O O Si O Si O O O O O O Si Si O O O Si O O Si Si O O Si O O O Si Si O O O Si O Si O Si O O O O O Si Si Si O O Si Si O Si O Si O Si O O O Si O O O Si O Hf Hf O O Hf O Hf Hf O O Hf O O Hf O O O O O Hf Hf Hf O O O O O O Hf O Hf O O O Hf O Hf O Hf Hf Hf O O Hf O O O O O O Hf O O O O O O O O Hf O O O Hf Hf O O Hf Hf O O O Mg Mg O O O O Mg Mg O O O Mg O O W W O Mg O", "tags": "01110010100100101010101110010100001011001011010001100111001001001101110112221122112222222111111122212222122211122111112121111222112112212122211111111111111111111111", "positions_angstrom": [[5.513, 0.102, 5.632], [9.688, 0.624, 9.909], [0.028, 6.576, 12.204], [6.317, 7.04, 10.32], [1.048, 9.253, 6.396], [4.401, 6.578, 8.521], [4.305, 3.662, 9.775], [0.268, 1.223, 5.591], [5.584, 0.79, 12.585], [9.171, 1.807, 7.577], [7.974, 6.078, 5.463], [4.437, 1.926, 12.472], [6.774, 4.021, 6.442], [9.333, 6.546, 8.205], [8.202, 0.5, 12.056], [2.059, 8.61, 8.71], [9.472, 8.844, 11.207], [5.366, 3.629, 8.523], [9.348, 6.633, 9.809], [2.837, 3.448, 9.083], [5.169, 7.662, 9.408], [8.251, 4.642, 6.242], [4.099, 5.018, 10.683], [7.981, 6.868, 12.172], [4.694, 2.984, 13.675], [6.03, 10.327, 8.646], [4.247, 4.987, 6.478], [6.422, 0.214, 10.143], [10.263, 1.562, 8.73], [2.561, 8.395, 10.224], [8.074, 7.434, 7.65], [4.642, 2.486, 6.224], [9.298, 1.867, 5.957], [9.106, 3.44, 5.52], [0.298, 0.447, 12.326], [2.879, 0.58, 6.131], [6.708, 0.042, 11.715], [2.689, 5.526, 11.354], [4.71, 0.629, 8.106], [7.489, 8.835, 5.536], [3.016, 1.14, 12.7], [4.408, 0.924, 6.516], [2.208, 6.884, 10.629], [1.814, 0.571, 11.759], [7.22, 0.104, 7.593], [5.695, 3.429, 14.914], [5.75, 8.758, 8.409], [9.016, 5.047, 7.631], [2.831, 7.26, 6.575], [1.794, 1.669, 10.595], [2.094, 9.571, 11.221], [1.318, 0.357, 6.512], [1.547, 7.996, 7.302], [1.558, 3.153, 10.021], [2.668, 5.6, 12.952], [1.537, 4.345, 11.12], [7.268, 7.373, 6.217], [4.265, 6.544, 6.899], [6.448, 9.017, 12.213], [5.257, 3.793, 6.91], [1.049, 0.831, 8.049], [6.493, 7.371, 11.894], [5.643, 7.14, 6.256], [7.098, 10.354, 5.981], [4.573, 2.551, 10.964], [4.171, 8.508, 10.362], [0.276, 7.023, 7.585], [9.571, 10.438, 11.373], [5.21, 7.008, 12.756], [0.159, 3.052, 9.253], [8.124, 0.929, 5.319], [9.389, 7.196, 11.355], [4.037, 4.897, 17.958], [0.487, 1.866, 23.25], [0.488, 7.121, 23.248], [5.74, 3.019, 23.672], [7.204, 0.062, 17.898], [5.529, 3.41, 18.35], [9.241, 8.27, 23.673], [9.238, 9.706, 22.144], [0.44, 0.443, 19.361], [8.992, 9.823, 19.894], [2.232, 8.268, 23.674], [7.487, 7.122, 23.253], [7.487, 0.617, 21.664], [3.986, 0.616, 21.662], [2.237, 4.455, 22.152], [5.738, 8.27, 23.681], [9.238, 5.828, 23.622], [6.085, 7.182, 19.765], [5.749, 1.966, 19.796], [9.383, 1.801, 19.713], [7.51, 1.746, 16.223], [0.301, 6.222, 19.449], [7.578, 1.106, 19.605], [3.717, 2.338, 18.519], [7.491, 3.343, 21.857], [3.987, 5.868, 21.666], [0.49, 5.859, 21.669], [0.32, 5.902, 15.042], [0.489, 3.334, 21.859], [3.987, 7.119, 23.253], [5.734, 0.579, 23.618], [2.236, 9.704, 22.143], [7.233, 2.996, 14.672], [0.487, 8.583, 21.85], [2.24, 5.826, 23.623], [5.739, 4.459, 22.147], [3.08, 6.224, 15.762], [4.185, 0.616, 19.509], [4.051, 10.138, 17.77], [5.737, 9.707, 22.149], [9.241, 4.457, 22.15], [7.43, 5.677, 19.539], [6.59, 8.04, 17.321], [9.217, 4.705, 19.995], [5.499, 9.599, 16.381], [5.877, 9.891, 20.024], [2.235, 3.016, 23.68], [5.516, 2.606, 16.365], [3.988, 3.342, 21.862], [6.642, 5.218, 17.718], [2.349, 4.692, 19.991], [3.87, 6.222, 19.62], [2.097, 7.217, 19.838], [9.236, 0.576, 23.617], [3.988, 8.59, 21.864], [0.487, 0.609, 21.665], [5.667, 4.618, 20.053], [7.548, 2.728, 18.119], [7.486, 5.869, 21.669], [2.331, 10.166, 20.018], [7.326, 8.656, 19.07], [9.238, 3.018, 23.677], [5.736, 5.828, 23.621], [4.068, 10.038, 15.045], [7.488, 1.873, 23.246], [5.237, 6.46, 16.78], [7.486, 8.59, 21.862], [2.236, 0.574, 23.615], [3.986, 1.869, 23.248], [2.226, 3.691, 18.218], [1.108, 10.059, 17.724], [0.923, 7.298, 17.605], [3.977, 7.469, 18.025], [2.406, 8.71, 18.515], [0.678, 5.172, 13.209], [5.222, 7.795, 15.278], [9.56, 2.346, 16.341], [8.852, 7.155, 19.194], [1.033, 2.203, 18.64], [4.19, 6.019, 14.036], [4.902, 8.918, 13.653], [0.272, 3.31, 13.771], [1.564, 8.515, 15.154], [1.198, 0.948, 15.0], [9.661, 3.292, 18.538], [6.839, 0.143, 15.349], [1.9, 3.415, 16.135], [0.578, 2.538, 15.316], [1.435, 6.943, 15.911], [5.372, 4.984, 15.18], [2.332, 10.199, 16.006], [0.458, 4.792, 18.082]]}, "structure_after_r2SCAN": {"cell_angstrom": [10.5, 10.5, 29.0], "elements": "O O O O O O Si O O O O Si O Si O O O O O O Si Si O O O Si O O Si Si O O Si O O O Si Si O O O Si O Si O Si O O O O O Si Si Si O O Si Si O Si O Si O Si O O O Si O O O Si O Hf Hf O O Hf O Hf Hf O O Hf O O Hf O O O O O Hf Hf Hf O O O O O O Hf O Hf O O O Hf O Hf O Hf Hf Hf O O Hf O O O O O O Hf O O O O O O O O Hf O O O Hf Hf O O Hf Hf O O O Mg Mg O O O O Mg Mg O O O Mg O O W W O Mg O", "tags": "01110010100100101010101110010100001011001011010001100111001001001101110112221122112222222111111122212222122211122111112121111222112112212122211111111111111111111111", "positions_angstrom": [[5.513, 0.102, 5.632], [9.713, 0.605, 9.912], [0.064, 6.456, 12.228], [6.339, 7.006, 10.298], [1.048, 9.253, 6.396], [4.401, 6.578, 8.521], [4.307, 3.658, 9.777], [0.268, 1.223, 5.591], [5.673, 0.783, 12.567], [9.171, 1.807, 7.577], [7.974, 6.078, 5.463], [4.514, 1.893, 12.465], [6.774, 4.021, 6.442], [9.333, 6.546, 8.205], [8.252, 0.355, 12.061], [2.059, 8.61, 8.71], [9.618, 8.778, 11.193], [5.366, 3.629, 8.523], [9.381, 6.595, 9.807], [2.837, 3.448, 9.083], [5.188, 7.651, 9.406], [8.251, 4.642, 6.242], [4.106, 5.025, 10.664], [8.046, 6.85, 12.147], [4.822, 2.907, 13.706], [6.03, 10.327, 8.646], [4.247, 4.987, 6.478], [6.453, 0.162, 10.146], [10.263, 1.562, 8.73], [2.581, 8.398, 10.22], [8.074, 7.434, 7.65], [4.642, 2.486, 6.224], [9.298, 1.867, 5.957], [9.106, 3.44, 5.52], [0.345, 0.422, 12.328], [2.879, 0.58, 6.131], [6.742, -0.043, 11.718], [2.714, 5.532, 11.369], [4.71, 0.629, 8.106], [7.489, 8.835, 5.536], [3.089, 1.119, 12.695], [4.408, 0.924, 6.516], [2.22, 6.9, 10.67], [1.862, 0.577, 11.766], [7.22, 0.104, 7.593], [5.921, 3.213, 14.918], [5.75, 8.758, 8.409], [9.016, 5.047, 7.631], [2.831, 7.26, 6.575], [1.815, 1.688, 10.62], [2.133, 9.594, 11.19], [1.318, 0.357, 6.512], [1.547, 7.996, 7.302], [1.566, 3.158, 10.032], [2.747, 5.551, 12.969], [1.561, 4.352, 11.129], [7.268, 7.373, 6.217], [4.265, 6.544, 6.899], [6.418, 8.935, 12.208], [5.257, 3.793, 6.91], [1.049, 0.831, 8.049], [6.544, 7.292, 11.877], [5.643, 7.14, 6.256], [7.098, 10.354, 5.981], [4.608, 2.564, 10.974], [4.192, 8.48, 10.373], [0.276, 7.023, 7.585], [9.639, 10.377, 11.365], [5.316, 6.832, 12.777], [0.164, 3.044, 9.269], [8.124, 0.929, 5.319], [9.471, 7.137, 11.36], [4.326, 4.578, 17.983], [0.798, 1.514, 23.278], [0.799, 6.769, 23.276], [6.051, 2.667, 23.7], [7.522, -0.253, 17.916], [5.817, 3.095, 18.384], [9.552, 7.918, 23.701], [9.549, 9.354, 22.172], [0.729, 0.119, 19.4], [9.316, 9.494, 19.915], [2.544, 7.916, 23.702], [7.798, 6.77, 23.281], [7.798, 0.264, 21.692], [4.298, 0.264, 21.69], [2.549, 4.103, 22.179], [6.049, 7.918, 23.709], [9.549, 5.476, 23.65], [6.421, 6.873, 19.778], [6.051, 1.645, 19.826], [9.679, 1.486, 19.742], [7.762, 1.504, 16.194], [0.599, 5.888, 19.483], [7.871, 0.786, 19.627], [4.008, 2.012, 18.567], [7.802, 2.991, 21.885], [4.299, 5.516, 21.694], [0.802, 5.507, 21.697], [0.49, 5.632, 15.09], [0.8, 2.981, 21.887], [4.298, 6.767, 23.281], [6.046, 0.226, 23.646], [2.548, 9.352, 22.171], [7.436, 2.738, 14.627], [0.798, 8.231, 21.878], [2.551, 5.474, 23.651], [6.05, 4.107, 22.175], [3.287, 5.889, 15.797], [4.493, 0.292, 19.551], [4.367, 9.81, 17.834], [6.048, 9.355, 22.177], [9.552, 4.105, 22.178], [7.733, 5.358, 19.562], [6.88, 7.742, 17.312], [9.524, 4.377, 20.022], [5.767, 9.32, 16.4], [6.203, 9.57, 20.048], [2.547, 2.663, 23.708], [5.76, 2.382, 16.364], [4.299, 2.99, 21.89], [6.93, 4.914, 17.747], [2.643, 4.343, 20.013], [4.145, 5.881, 19.652], [2.388, 6.883, 19.889], [9.548, 0.224, 23.645], [4.3, 8.238, 21.892], [0.798, 0.257, 21.693], [5.976, 4.292, 20.08], [7.827, 2.411, 18.126], [7.798, 5.517, 21.697], [2.634, 9.834, 20.05], [7.645, 8.341, 19.059], [9.549, 2.666, 23.704], [6.047, 5.476, 23.649], [4.296, 9.822, 15.111], [7.799, 1.52, 23.274], [5.535, 6.175, 16.813], [7.798, 8.238, 21.89], [2.547, 0.222, 23.643], [4.298, 1.516, 23.275], [2.52, 3.358, 18.224], [1.405, 9.749, 17.762], [1.204, 6.994, 17.66], [4.269, 7.143, 18.081], [2.712, 8.386, 18.554], [0.75, 5.027, 13.208], [5.406, 7.539, 15.328], [9.81, 2.094, 16.268], [9.157, 6.827, 19.198], [1.321, 1.877, 18.643], [4.362, 5.719, 14.044], [4.969, 8.642, 13.721], [0.579, 3.1, 13.744], [1.825, 8.202, 15.196], [1.437, 0.677, 14.978], [9.962, 2.975, 18.567], [7.083, -0.104, 15.364], [2.164, 3.121, 16.147], [0.847, 2.286, 15.278], [1.658, 6.629, 15.952], [5.662, 4.779, 15.192], [2.54, 9.913, 16.027], [0.761, 4.477, 18.106]]}, "run_times": ["melt and quench of 2 cells with the learned potential PET-MAD, 64 runs (164 atoms): 1,999 to 5,488 s each on 4 vCPUs (AMD EPYC, Intel Xeon).", "r²SCAN relaxation, 128 runs (164 atoms): 104 to 896 s each on 16 vCPUs (AMD EPYC, Intel Xeon).", "HSE06 single point, 4 runs (164 atoms): 408 to 715 s each on 16 vCPUs (AMD EPYC, Intel Xeon)."]}